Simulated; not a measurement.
{"formula": "CaMg30CrO32", "space_group": "P4/mmm", "property": "magnetic ground state among collinear orders", "method": {"name": "r²SCAN+U (U = 1 eV on Cr)", "program": "dft", "known_error": "On oxides and halides with a U in our tests, it told rightly whether a magnet has a net moment or is an antiferromagnet in 158 of 184, missed measured ordered moments by 0.3 μB on average, and gave an order to 10 of 11 that really have none. Its competing phases and elements may have used any of our builds. Put on one zero, their energies agreed within 0.13 meV per atom in nine of ten, but about one magnetic run in fifty ended in another state."}, "notes": ["The moments are spins alone, and a site's is that within a sphere whose radius is about 0.4 of its atom's shortest bond.", "A label such as O2 counts that element's sites, in the structure's order.", "In our tests on oxides, the gap in r²SCAN with a U missed measured ones by 0.5 eV on average, and was about as often too wide as too narrow."], "caution": "Some of these results are doubtful; see the notes after them.", "structure": {"cell": {"a": 8.445, "c": 8.523}, "sites": [["Ca", "1a", 0, 0, 0], ["Mg", "1b", 0, 0, 0.5], ["Mg", "1d", 0.5, 0.5, 0.5], ["Mg", "2e", 0, 0.5, 0.5], ["Mg", "2f", 0, 0.5, 0], ["Mg", "4j", 0.2525, 0.2525, 0], ["Mg", "4k", 0.2502, 0.2502, 0.5], ["Mg", "8s", 0.2532, 0, 0.2533], ["Mg", "8t", 0.2512, 0.5, 0.2526], ["Cr", "1c", 0.5, 0.5, 0], ["O", "2g", 0, 0, 0.2622], ["O", "2h", 0.5, 0.5, 0.2661], ["O", "4i", 0, 0.5, 0.2515], ["O", "4l", 0.2628, 0, 0], ["O", "4m", 0.2516, 0, 0.5], ["O", "4n", 0.2521, 0.5, 0], ["O", "4o", 0.2476, 0.5, 0.5], ["O", "8r", 0.25, 0.25, 0.2495]], "relaxed_in": "r²SCAN+U (U = 1 eV on Cr)", "starting_structure": "a calculated one from the Materials Project"}, "values": {"magnetic_order": "ferromagnetic", "kind_of_order_is_decided_in_this_method": false, "net_moment_μB_per_formula_unit": 4.0, "magnetisation_T": 0.077, "site_moments_μB": {"Cr": 3.16, "O2": 0.05}}, "ground_state": {"method": "r²SCAN+U", "program": "dft", "energy_above_hull_meV_per_atom": 35}, "notes_on_the_results": {"notes": ["The lowest calculated mixture of competing phases rests on the fitted energy of Cr, with which that metal's compounds are usually off by 0.1 eV for each of its atoms, and seldom by over 0.3. Alloys and other metal-rich compounds of Cr are left out in r²SCAN+U, and one of them might lower the mixture.", "The magnetic order is undecided, since the lowest states are too close to rank with confidence. One of them has opposed spins and no net moment, and the values are for another. The spins lie 8.4 Å or more apart and hardly couple, so they would be paramagnetic at all but the lowest temperatures.", "No state is clearly lower than this one, of those found from six collinear starts. With the full k-points, and relaxed only where that promised a gain, the best other state, in which the share of Cr–Cr pairs that are opposed is all at 8.44 Å and all at 8.52 Å, lies 0.1 meV per Cr lower. That is so slight that parallel spins are shown by convention.", "The electrons with a U may settle in several states, and this is the lowest that a search found in this cell."]}}